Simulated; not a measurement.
{"formula": "La2CuInS5", "space_group": "Pnma", "property": "spin–orbit splittings at the band edges", "method": {"name": "r²SCAN with spin–orbit coupling", "program": "dft", "known_error": "In our tests on 11 semiconductors with no atom heavier than tellurium, r²SCAN's split-off energies were typically 5% under the measured ones (in Carrier and Wei, arXiv:cond-mat/0403409), while its gaps are usually too narrow, and its spin splittings have had only one test against measurement (Sakano et al., arXiv:1205.3005)."}, "notes": ["The bands, and so the gap, were made self-consistent with spin–orbit coupling, with no atom moved.", "The crystal has an inversion, which with time reversal keeps every level twofold, so no band's spins are split.", "Coordinates of k are in the reciprocal axes of the conventional cell.", "The remaining notes are on the crystal's structure and ground state.", "r²SCAN puts Cu's and Ag's filled d levels too high, so such a compound's gap is typically 0.6 to 1.1 eV too narrow, and can close."], "values": {"r²SCAN_gap_without_the_coupling_eV": 1.17, "r²SCAN_gap_with_the_coupling_eV": 1.16, "valence_top_at": "Γ", "conduction_bottom_at": "near k = (0, 0, 0.38)", "valence_spin_splitting_meV": 0, "valence_spin_splitting_coefficient_α_eV_Å": 0, "conduction_spin_splitting_meV": 0, "conduction_spin_splitting_coefficient_α_eV_Å": 0}, "structure": {"cell": {"a": 11.605, "b": 3.963, "c": 16.915}, "sites": [["La", "4c", 0.0194, 0.25, 0.1784], ["La", "4c", 0.364, 0.25, 0.0925], ["Cu", "4c", 0.4134, 0.25, 0.4986], ["In", "4c", 0.3052, 0.25, 0.8609], ["S", "4c", 0.0127, 0.25, 0.694], ["S", "4c", 0.1018, 0.25, 0.9278], ["S", "4c", 0.1132, 0.25, 0.4617], ["S", "4c", 0.2594, 0.25, 0.273], ["S", "4c", 0.3182, 0.25, 0.6154]], "relaxed_in": "r²SCAN", "starting_structure": "a calculated one from the Materials Project"}, "ground_state": {"method": "r²SCAN", "program": "dft", "energy_above_hull_meV_per_atom": 0, "magnetic_order": "none"}, "notes_on_the_results": {"notes": ["Without the coupling, neither edge is a threefold level that lies clear of the other bands, so no split-off energy is given."]}, "run_times": {"this_property": ["r²SCAN+SOC single point with band energies (36 atoms, 12 k-points, with a search for the band edges over many further k-points): 1.9 min on 16 vCPUs (AMD EPYC)."]}}